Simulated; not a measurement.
{"formula": "CrRu3P2", "space_group": "Pmc2_1", "property": "plasma frequency and Fermi velocity", "method": {"name": "r²SCAN", "program": "The DFT code and BoltzTraP2 26.3.1", "known_error": "In our tests on 28 metals, its plasma frequencies missed the measured ones by 13% in the median and were mostly too high, most of all in the magnets Fe and FeSn, at 1.7 and 2.6 times the measured."}, "notes": ["BoltzTraP2 interpolated the bands from 944 irreducible k-points. The sums over the Fermi surface are at 300 K, without spin–orbit coupling. The plasma frequency is Drude's, unscreened. All electrons are taken to have one mean free path λ, which isn't calculated. Correlations that make electrons heavier are left out.", "These are the figures of the magnetic order that is given, and can change much with that order.", "The remaining notes are on the crystal's structure and ground state.", "r²SCAN puts the magnetic metals Cr, Fe and Co too low in energy beside many of their compounds, so one that has been made can seem unstable, most of all where that element is among its competing phases.", "r²SCAN can give a metal moments that are too large, or that the real one lacks, and can choose the wrong order."], "values": {"plasma_frequency_eV": 1.52, "rms_fermi_velocity_1e5_m_per_s": 1.43, "resistivity_times_mean_free_path_1e-16_ohm_m2": 32.8, "lowest_plasma_frequency_eV": 1.19, "highest_plasma_frequency_eV": 1.68, "resistivity_times_mean_free_path_along_best_axis_1e-16_ohm_m2": 27.8, "resistivity_times_mean_free_path_along_worst_axis_1e-16_ohm_m2": 49.2}, "structure": {"cell": {"a": 3.787, "b": 6.828, "c": 6.117}, "sites": [["Cr", "2a", 0, 0.0828, 0], ["Ru", "2a", 0, 0.3178, 0.3862], ["Ru", "2b", 0.5, 0.1855, 0.6808], ["Ru", "2b", 0.5, 0.4066, 0.0608], ["P", "2a", 0, 0.373, 0.7596], ["P", "2b", 0.5, 0.1338, 0.2955]], "relaxed_in": "r²SCAN", "starting_structure": "a calculated one from the Alexandria database"}, "ground_state": {"method": "r²SCAN", "program": "dft", "energy_above_hull_meV_per_atom": 23, "magnetic_order": "antiferromagnetic"}, "notes_on_the_results": {"notes": ["The plasma frequency is 1.68 eV along a, 1.65 along b and 1.19 along c, with a root mean square of 1.52. On their own k-mesh, these sums have 0.57 states per eV and atom at the Fermi level.", "The resistivity times λ is 27.8 × 10⁻¹⁶ Ω m² along a, 28.5 along b and 49.2 along c, with a harmonic mean of 32.8."]}, "run_times": {"this_property": ["r²SCAN single point with band energies, 6 runs (12 atoms, 540 k-points, spin-polarised): from 45 s (bands at 130 k-points) to 75 s (bands at 320 k-points) on 16 vCPUs (AMD EPYC), summing to 6.2 min.", "BoltzTraP2, band interpolation and Boltzmann transport, 3 runs (12 atoms): from 5 s (12 bands, 130 irreducible k-points) to 9 s (14 bands, 944 irreducible k-points) on 4 vCPUs (Intel Xeon), summing to 19 s.", "Together these used 1.7 vCPU-hours."]}}